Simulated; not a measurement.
{"series": "Guests put into the same voids of amorphous Ni₅₀Ta₅₀, in which only the guest changes", "guest": "W", "host": "amorphous Ni₅₀Ta₅₀", "what": "One extra W atom, put in turn into each cell's roomiest void and the roomiest that lies 4.5 Å or more from that, and the lowest way that was found out of the place in which it comes to rest. That can be the site of a host atom, which it has pushed away. These are single hops, often uphill or with neighbours moving too, and not a path across the film.", "method": "Plane-wave PAW DFT in our DFT code, in neutral cells at the host's own lattice, with a Gaussian smearing of 0.1 eV and no vibrational terms. r²SCAN relaxed the atoms to about 0.025 eV/Å, and ran climbing-image elastic bands to 0.06, at the one k-point (¼, ¼, ¼) and without the program's default test that a top has only one unstable direction. Its energies are single points with a search for lower electronic states, on a shifted 2×2×2 mesh, with a smooth cutoff centred on 510 eV, and are extrapolated to no smearing. PBEsol and RPBE have the same structures, scaled to the host's volume in that functional, with no relaxation or search of their own, so a very low barrier can come out negative. They start from r²SCAN's state, or for a foreign guest from V to Ni afresh, with a moment on it.", "search": "The learned potential PET-MAD-S 1.6 let the guest fall, up to six times, to any lower state that it found within 2 Å or behind a barrier under 0.3 eV. It then pulled it in up to 16 directions until it rested in a well 2 Å or more away, and relaxed up to six of those paths. r²SCAN ran up to four of the lowest. From r²SCAN's start, another learned potential then made bands to up to 32 points around the guest, and r²SCAN ran up to three of the lowest. Where r²SCAN met a lower start, both searches proposed again from there, for up to six rounds in all. r²SCAN's lowest band from the last start that moves the guest 1.8 Å or more is given, with any that ends in a well preferred. In 1 of the voids a like guest's result pointed to a much lower path or site, so its path, or its whole structure with this guest in its place, was tried too, with more rounds from any lower start. ", "definitions": "The solution energy is the cell's with the guest, less the host's and that of an atom of the guest's element. Where the host relaxed to a lower state once the guest was taken out, that state is the reference (host_settled_by_eV). The barrier is the path's top over its start, and the top over the element is the sum of those two. Any settling of the glass along the path counts in its top and end. An element's reference is its crystal, relaxed in each functional: body-centred cubic W. A rate is (kT/h) exp(−barrier/kT), with that prefactor assumed, for a guest that is already at the start. It ignores the hop back, and so is no rate of diffusion. Neighbours lie within 0.45 Å of the sum of the two covalent radii. Charges and volumes are Bader's, and are null where the program warned of unstable basins at or beside the guest, and for Be, whose charges proved erratic. Moments are Hirshfeld's, and in a host that is otherwise no magnet a small one on the cell alone may be an artefact. atoms_near lists those within 3.6 Å of the guest, by their x, y and z from it in Å. band is at the one k-point, and gives each image's distance of the guest from its start in Å, and its energy in eV. Of the other bands, an unfinished one was usually stopped as too high, so its top is no saddle, and one to no well ends under 0.05 eV below its top. band's_warnings are the program's own codes. estimated_change_at_a_relaxed_volume_eV comes from the pressures and the bulk modulus, and isn't included in any value.", "lab_check": "This missed its check. In 16 scored cases in glasses of metals alone, the main method's mean barrier was on average 48% from the measured activation energy of diffusion (Hahn et al., 1987; Dörner and Mehrer, 1991; Sharma et al., 1994; Faupel et al., 2003; Rigoni et al., 2024), and too low in all, where our mark was 20%. So these single hops' barriers and rates shouldn't be taken for those of long-range diffusion. Changes between guests in one glass were off by a mean of 0.18 eV, or 65% of their measured size, and 8 of the 8 over 0.3 eV had the right sign. Ag's mean barrier in CuZr was 32% over a doubtful measurement that we had set aside beforehand. No solution energy was checked.", "known_errors": "Sites differ, so in nitrides and carbides a case's mean solution energy has a standard error of about 0.24 eV (34% of its typical size), and its mean barrier one of 0.23 eV (18%). In other hosts those are 0.16 eV (26%) and 0.18 eV (16%). A missed path leaves a barrier too high, and a missed site leaves a solution energy too high and usually its barrier too low. A settling of the glass that no run exposed counts as binding, and leaves a solution energy too low. The later rounds of the search lowered the first round's top by over 0.1 eV in 161 of 791 voids. In 5% of hops the motion across the top is chiefly the host's, so the barrier of the guest's own step may differ. In 15 cases, a search twice as hard from another seed moved 90 solution energies by a mean of 0.24 eV (31% of their mean size): 22 down and 14 up by over 0.1 eV, and at worst by 2.0. It moved 88 barriers by a mean of 0.29 eV (22% of their mean size): 22 down and 24 up by over 0.1 eV, and at worst by 2.5. It moved those 15 cases' mean barriers by a mean of 0.16 eV (12% of their mean size). Going from the one k-point to the mesh moved 1309 barriers of voids and vacancies by a mean of 0.05 eV (5% of their mean size), and a 3×3×3 mesh then moved 16 voids' barriers by a mean of 0.02 eV (1% of their mean size). VASP's r²SCAN, on the same structures, differed from 23 barriers by a mean of 0.005 eV (0.5% of their mean size). The test of a top's order left 13 voids' barriers unchanged, 12 of them in metallic glasses. Three more, in trial cells of nitrides, gave no comparison, as the repeat found a lower start. No larger cell was tried.", "the_host": {"cells": "3 periodic cells with no surface, chosen from four or five for a low energy and no strong Bragg peak, though so small a cell can be partly ordered or demixed. Learned potentials quenched them from the melt (NEP89, under 1 GPa, at about 2 and 8 K/ps). The learned PET-MAD-S 1.6 annealed each briefly and kept whichever of 450 or more local disturbances, swaps of unlike atoms among them, lowered it, and r²SCAN relaxed it to about zero stress. Such a glass can still settle further, and a deposited film can be more porous, less pure or crystalline.", "atoms_in_a_cell": {"Ni": 50, "Ta": 50}, "in_r²SCAN_without_spin": {"density_g_cm3": 13.91, "one_cell's_rough_bulk_modulus_GPa": 230, "states_at_the_Fermi_level_per_eV_and_atom": 0.83, "mean_Bader_charges_e": {"Ni": -0.81, "Ta": 0.81}}}, "over_the_voids": {"solution_energy_eV": {"count": 6, "mean": {"r²SCAN": 1.31, "PBEsol": 1.22, "RPBE": 1.19}, "r²SCAN's_range": [0.71, 2.1], "r²SCAN's_standard_error": 0.19, "methods'_agreement_beyond_0.05_eV": {"on_each_member's_sign": {"agree": 6, "disagree": 0}, "on_each_pair's_order": {"agree": 12, "disagree": 3}}}, "barrier_eV": {"count": 6, "mean": {"r²SCAN": 1.32, "PBEsol": 1.27, "RPBE": 1.18}, "r²SCAN's_range": [1.0, 2.08], "r²SCAN's_standard_error": 0.16, "methods'_agreement_beyond_0.05_eV": {"on_each_member's_sign": {"agree": 6, "disagree": 0}, "on_each_pair's_order": {"agree": 11, "disagree": 2, "too_close_to_tell": 2}}}, "top_over_the_element_eV": {"count": 6, "mean": {"r²SCAN": 2.63, "PBEsol": 2.48, "RPBE": 2.37}, "r²SCAN's_range": [2.06, 3.48], "r²SCAN's_standard_error": 0.23, "methods'_agreement_beyond_0.05_eV": {"on_each_member's_sign": {"agree": 6, "disagree": 0}, "on_each_pair's_order": {"agree": 13, "disagree": 0, "too_close_to_tell": 2}}}}, "voids": [{"cell": 1, "took_the_site_of_a_host_atom": "Ta", "solution_energy_eV": {"r²SCAN": 2.1, "PBEsol": 1.97, "RPBE": 1.88}, "barrier_eV": {"r²SCAN": 1.0, "PBEsol": 1.18, "RPBE": 1.08}, "top_over_the_element_eV": {"r²SCAN": 3.11, "PBEsol": 3.15, "RPBE": 2.96}, "end_over_start_eV": {"r²SCAN": 0.25, "PBEsol": 0.21, "RPBE": 0.19}, "log10_of_the_hop's_rate_per_s": {"100 °C": {"r²SCAN": -0.7, "PBEsol": -3.0, "RPBE": -1.7, "spread": 2.3}, "400 °C": {"r²SCAN": 5.6, "PBEsol": 4.3, "RPBE": 5.1, "spread": 1.3}}, "in_r²SCAN": {"start's_distance_from_the_void_Å": 1.7, "at_the_start": {"neighbours": {"Ni": {"count": 7, "shortest_Å": 2.52, "mean_Å": 2.71}, "Ta": {"count": 8, "shortest_Å": 2.69, "mean_Å": 3.1}}, "charge_e": -0.01, "volume_Å³": 17.0, "moment_μB": 0.0, "atoms_near": "Ni -1.66 0.57 1.82; Ni 2.44 -0.36 -0.61; Ni -0.58 -1.85 1.79; Ni -2.19 1.51 -0.32; Ni -0.18 2.38 1.21; Ta 0.00 -2.49 -1.02; Ta 1.40 2.15 -0.88; Ta -1.70 -0.32 -2.08; Ni 2.09 1.40 1.26; Ta 0.55 0.19 2.90; Ta -2.74 -1.13 0.42; Ni 1.78 -2.42 0.73; Ta 0.98 -0.39 -3.13"}, "host_atoms_displaced_over_1_Å_at_the_start": {"Ni": 2, "Ta": 1}, "rise_in_the_cell's_pressure_on_insertion_GPa": 2.72, "estimated_change_at_a_relaxed_volume_eV": {"solution_energy": -0.14, "barrier": -0.06}, "at_the_top": {"neighbours": {"Ni": {"count": 6, "shortest_Å": 2.35, "mean_Å": 2.77}, "Ta": {"count": 7, "shortest_Å": 2.5, "mean_Å": 2.97}}, "charge_e": -0.07, "volume_Å³": 17.3, "moment_μB": 0.0, "atoms_near": "Ni -1.25 -0.93 1.75; Ta -0.05 -1.78 -1.75; Ni 2.21 0.22 -1.18; Ta 0.36 2.34 -1.19; Ta 0.23 1.17 2.37; Ni 1.77 -1.98 0.15; Ni -1.94 1.47 1.25; Ta 2.70 0.19 1.44; Ta -1.89 0.59 -2.38; Ni 2.15 2.26 0.32; Ni -2.11 -2.43 -0.05; Ta -3.23 -0.10 0.00; Ni -0.47 3.33 1.03; Ni -2.43 2.47 -0.79; Ta 0.87 -1.91 2.88"}, "moving_most_across_the_top": "the guest", "at_the_end": {"neighbours": {"Ni": {"count": 6, "shortest_Å": 2.43, "mean_Å": 2.69}, "Ta": {"count": 8, "shortest_Å": 2.54, "mean_Å": 2.97}}, "charge_e": -0.28, "volume_Å³": 17.2, "moment_μB": 0.0}, "jump_Å": 2.94, "neighbours_left_behind": 8, "other_atoms_that_moved_over_1_Å": ["Ta 2.3", "Ni 2.2", "Ni 2.1", "Ni 2.0", "Ta 1.1"], "band": [[0.0, 0.0], [0.3, 0.16], [0.4, 0.71], [1.0, 1.07], [1.4, 0.72], [1.6, 0.39], [1.8, 0.46], [2.1, 0.62], [2.7, 0.52], [2.9, 0.43], [2.9, 0.41]], "band's_warnings": ["neb_end_point"], "other_bands'_tops_eV": ["1.94 (unfinished)", "1.96 (unfinished)", "2.47 (unfinished)"], "moved_with_spin": false, "rise_in_the_cell's_pressure_from_start_to_top_GPa": 0.5}}, {"cell": 1, "took_the_site_of_a_host_atom": "Ni", "solution_energy_eV": {"r²SCAN": 1.34, "PBEsol": 1.26, "RPBE": 1.27}, "barrier_eV": {"r²SCAN": 1.04, "PBEsol": 0.91, "RPBE": 0.83}, "top_over_the_element_eV": {"r²SCAN": 2.37, "PBEsol": 2.17, "RPBE": 2.11}, "end_over_start_eV": {"r²SCAN": 0.47, "PBEsol": 0.49, "RPBE": 0.46}, "log10_of_the_hop's_rate_per_s": {"100 °C": {"PBEsol": 0.7, "RPBE": 1.6}, "400 °C": {"r²SCAN": 5.4, "PBEsol": 6.4, "RPBE": 6.9, "spread": 1.5}}, "in_r²SCAN": {"at_the_start": {"neighbours": {"Ni": {"count": 6, "shortest_Å": 2.41, "mean_Å": 2.77}, "Ta": {"count": 8, "shortest_Å": 2.58, "mean_Å": 2.97}}, "charge_e": -0.37, "volume_Å³": 17.5, "moment_μB": 0.0, "atoms_near": "Ni -2.32 0.13 0.64; Ni 0.21 -0.43 -2.40; Ta 1.07 -1.71 1.61; Ta -0.62 1.95 -1.65; Ta 1.51 2.18 0.40; Ni 0.33 -2.50 -0.99; Ta -0.47 1.03 2.48; Ta 2.50 -1.16 -1.04; Ni -2.25 -0.20 -1.91; Ni 2.58 0.14 1.57; Ta -2.17 -2.10 -0.12; Ni -1.49 2.54 0.82; Ta 2.41 1.30 -2.28"}, "host_atoms_displaced_over_1_Å_at_the_start": {"Ni": 2}, "rise_in_the_cell's_pressure_on_insertion_GPa": 2.49, "estimated_change_at_a_relaxed_volume_eV": {"solution_energy": -0.12, "barrier": -0.03}, "at_the_top": {"neighbours": {"Ni": {"count": 4, "shortest_Å": 2.44, "mean_Å": 2.57}, "Ta": {"count": 7, "shortest_Å": 2.49, "mean_Å": 2.84}}, "charge_e": -0.48, "volume_Å³": 17.2, "moment_μB": 0.0, "atoms_near": "Ni -0.63 -0.57 -2.29; Ni -2.41 0.04 0.52; Ta -0.02 -1.85 1.66; Ta 0.93 2.32 0.74; Ta -1.33 1.77 -1.39; Ta 1.89 -1.44 -1.11; Ni 1.87 -0.03 1.87; Ni -0.44 -2.56 -0.85; Ta -0.94 0.82 2.53; Ta 1.78 1.17 -2.11; Ni 3.32 0.66 0.03; Ni -2.16 2.46 1.02; Ni -3.01 -0.45 -1.77"}, "moving_most_across_the_top": "the guest", "at_the_end": {"neighbours": {"Ni": {"count": 5, "shortest_Å": 2.44, "mean_Å": 2.75}, "Ta": {"count": 8, "shortest_Å": 2.62, "mean_Å": 2.97}}, "charge_e": -0.32, "volume_Å³": 18.2, "moment_μB": 0.0}, "jump_Å": 3.18, "neighbours_left_behind": 7, "other_atoms_that_moved_over_1_Å": ["Ta 2.4", "Ta 2.4", "Ta 1.8", "Ta 1.8"], "band": [[0.0, 0.0], [0.1, 0.38], [0.8, 1.14], [1.5, 0.84], [1.8, 1.04], [2.2, 0.9], [2.8, 0.88], [3.3, 0.4], [3.1, 0.88], [3.1, 0.84], [3.2, 0.52]], "band's_warnings": ["neb_end_point"], "other_bands'_tops_eV": ["1.96", "2.00", "2.24 (unfinished)", "2.29 (unfinished)", "2.43 (unfinished)", "2.54 (unfinished)"], "moved_with_spin": false, "rise_in_the_cell's_pressure_from_start_to_top_GPa": 0.27}}, {"cell": 2, "took_the_site_of_a_host_atom": "Ta", "solution_energy_eV": {"r²SCAN": 0.71, "PBEsol": 0.63, "RPBE": 0.71}, "barrier_eV": {"r²SCAN": 1.35, "PBEsol": 1.38, "RPBE": 1.17}, "top_over_the_element_eV": {"r²SCAN": 2.06, "PBEsol": 2.01, "RPBE": 1.87}, "end_over_start_eV": {"r²SCAN": 0.92, "PBEsol": 0.95, "RPBE": 0.72}, "log10_of_the_hop's_rate_per_s": {"100 °C": {"r²SCAN": -5.3, "PBEsol": -5.8, "RPBE": -2.9, "spread": 2.9}, "400 °C": {"r²SCAN": 3.1, "PBEsol": 2.8, "RPBE": 4.4, "spread": 1.6}}, "in_r²SCAN": {"start's_distance_from_the_void_Å": 1.7, "at_the_start": {"neighbours": {"Ni": {"count": 5, "shortest_Å": 2.69, "mean_Å": 2.85}, "Ta": {"count": 8, "shortest_Å": 2.6, "mean_Å": 2.88}}, "charge_e": -0.49, "volume_Å³": 18.8, "moment_μB": 0.0, "atoms_near": "Ta -1.47 -1.55 1.48; Ta 1.60 1.22 -1.65; Ni 2.44 -0.93 -0.63; Ni -0.48 2.61 -0.49; Ta -1.62 -1.27 -1.81; Ta 2.32 0.49 1.47; Ni 1.22 -1.88 1.70; Ta 0.57 -2.72 -0.62; Ni 0.93 -1.09 -2.54; Ta -2.84 0.84 0.17; Ta -1.25 1.11 2.66; Ni 1.39 2.69 0.84; Ta -2.03 1.57 -2.19"}, "host_atoms_displaced_over_1_Å_at_the_start": {"Ni": 2, "Ta": 2}, "rise_in_the_cell's_pressure_on_insertion_GPa": 2.46, "estimated_change_at_a_relaxed_volume_eV": {"solution_energy": -0.12, "barrier": -0.07}, "at_the_top": {"neighbours": {"Ni": {"count": 4, "shortest_Å": 2.58, "mean_Å": 2.68}, "Ta": {"count": 7, "shortest_Å": 2.48, "mean_Å": 2.7}}, "charge_e": -0.75, "volume_Å³": 18.0, "moment_μB": 0.0, "atoms_near": "Ta -1.59 0.20 1.89; Ta 0.71 -0.30 -2.41; Ta 2.55 -0.25 0.20; Ni 1.58 1.99 -0.48; Ni -0.44 1.87 -1.79; Ni -0.93 2.45 0.49; Ta -1.40 -2.34 0.26; Ta -2.58 0.06 -0.97; Ni 1.20 -2.58 0.24; Ta 1.16 1.53 2.19; Ta 0.81 -1.41 2.44"}, "moving_most_across_the_top": "Ta, 2.5 Å from the guest", "at_the_end": {"neighbours": {"Ni": {"count": 4, "shortest_Å": 2.44, "mean_Å": 2.57}, "Ta": {"count": 7, "shortest_Å": 2.45, "mean_Å": 2.77}}, "charge_e": -0.57, "volume_Å³": 17.2, "moment_μB": 0.0}, "jump_Å": 2.25, "neighbours_left_behind": 6, "other_atoms_that_moved_over_1_Å": ["Ni 2.0", "Ta 1.8", "Ta 1.3", "Ni 1.2"], "band": [[0.0, 0.0], [0.4, 0.31], [0.9, 0.38], [1.0, 0.29], [1.0, 0.54], [0.69], [1.2, 0.98], [1.6, 1.36], [1.8, 1.05], [1.9, 1.03], [2.2, 1.02]], "band's_warnings": ["neb_end_point"], "other_bands'_tops_eV": ["3.24 (unfinished)", "3.37 (unfinished)", "3.68 (unfinished)"], "moved_with_spin": false, "rise_in_the_cell's_pressure_from_start_to_top_GPa": 0.65}}, {"cell": 2, "took_the_site_of_a_host_atom": "Ni", "solution_energy_eV": {"r²SCAN": 0.98, "PBEsol": 0.95, "RPBE": 0.98}, "barrier_eV": {"r²SCAN": 1.22, "RPBE": 1.04}, "top_over_the_element_eV": {"r²SCAN": 2.2, "PBEsol": 2.05, "RPBE": 2.02}, "end_over_start_eV": {"r²SCAN": 0.37, "PBEsol": 0.32, "RPBE": 0.19}, "log10_of_the_hop's_rate_per_s": {"100 °C": {"r²SCAN": -3.7, "PBEsol": -2.0, "RPBE": -1.2, "spread": 2.5}, "400 °C": {"r²SCAN": 4.0, "PBEsol": 4.9, "RPBE": 5.4, "spread": 1.4}}, "in_r²SCAN": {"start's_distance_from_the_void_Å": 1.4, "at_the_start": {"neighbours": {"Ni": {"count": 4, "shortest_Å": 2.45, "mean_Å": 2.71}, "Ta": {"count": 9, "shortest_Å": 2.63, "mean_Å": 2.97}}, "charge_e": -0.56, "volume_Å³": 18.6, "moment_μB": 0.0, "atoms_near": "Ni -1.08 1.62 -1.47; Ni 1.65 -0.23 2.01; Ta 1.05 -2.18 -1.02; Ni -0.08 2.70 0.22; Ta -0.67 1.02 2.44; Ta -0.28 -1.92 1.97; Ta -2.55 -0.64 0.88; Ta -1.23 -0.85 -2.35; Ta 2.93 -0.10 -0.16; Ta 1.26 1.10 -2.42; Ni 1.78 2.01 1.49; Ta -2.75 2.16 0.33"}, "host_atoms_displaced_over_1_Å_at_the_start": {"Ni": 1, "Ta": 1}, "rise_in_the_cell's_pressure_on_insertion_GPa": 2.54, "estimated_change_at_a_relaxed_volume_eV": {"solution_energy": -0.12, "barrier": -0.04}, "at_the_top": {"neighbours": {"Ni": {"count": 5, "shortest_Å": 2.48, "mean_Å": 2.67}, "Ta": {"count": 8, "shortest_Å": 2.53, "mean_Å": 3.08}}, "charge_e": -0.19, "volume_Å³": 18.2, "moment_μB": 0.0, "atoms_near": "Ni -2.31 0.57 -0.69; Ni 0.26 -0.86 2.34; Ta -0.20 0.77 -2.40; Ni 0.07 1.55 2.04; Ta 2.15 -1.33 0.65; Ta -0.28 -2.73 -0.36; Ta 0.88 2.67 -0.19; Ni -1.56 2.32 0.43; Ni 2.70 1.08 0.69; Ta 2.11 -1.60 -2.13; Ta -2.39 -1.58 -1.89; Ta -1.98 0.25 2.84; Ta 2.78 1.22 -1.89"}, "moving_most_across_the_top": "Ni, 2.5 Å from the guest", "at_the_end": {"neighbours": {"Ni": {"count": 5, "shortest_Å": 2.51, "mean_Å": 2.64}, "Ta": {"count": 8, "shortest_Å": 2.5, "mean_Å": 2.97}}, "charge_e": -0.32, "volume_Å³": 17.4, "moment_μB": 0.0}, "jump_Å": 2.0, "neighbours_left_behind": 5, "other_atoms_that_moved_over_1_Å": ["Ni 2.5", "Ni 1.6", "Ni 1.3"], "band": [[0.0, 0.0], [0.6, 0.65], [1.3, 1.07], [1.5], [1.8, 0.97], [2.0, 0.75], [2.0, 0.35]], "other_bands'_tops_eV": ["1.10", "1.88", "1.78 (unfinished)", "2.38 (unfinished)", "3.73 (unfinished)"], "moved_with_spin": false, "rise_in_the_cell's_pressure_from_start_to_top_GPa": 0.38}}, {"cell": 3, "took_the_site_of_a_host_atom": "Ni", "solution_energy_eV": {"r²SCAN": 1.39, "PBEsol": 1.17, "RPBE": 1.11}, "barrier_eV": {"r²SCAN": 2.08, "PBEsol": 1.96, "RPBE": 1.86}, "top_over_the_element_eV": {"r²SCAN": 3.48, "PBEsol": 3.14, "RPBE": 2.97}, "end_over_start_eV": {"r²SCAN": 1.76, "PBEsol": 1.76, "RPBE": 1.58}, "log10_of_the_hop's_rate_per_s": {"100 °C": {"r²SCAN": -15.3, "PBEsol": -13.6, "RPBE": -12.2, "spread": 3.1}, "400 °C": {"r²SCAN": -2.5, "PBEsol": -1.6, "RPBE": -0.8, "spread": 1.7}}, "in_r²SCAN": {"start's_distance_from_the_void_Å": 1.7, "at_the_start": {"neighbours": {"Ni": {"count": 5, "shortest_Å": 2.42, "mean_Å": 2.55}, "Ta": {"count": 7, "shortest_Å": 2.69, "mean_Å": 2.95}}, "charge_e": -0.19, "volume_Å³": 17.6, "moment_μB": 0.0, "atoms_near": "Ni 0.84 0.98 -2.05; Ni 2.20 1.14 0.16; Ni 0.05 -1.45 -2.03; Ni -1.99 -0.02 1.77; Ni -0.50 -1.92 1.78; Ta -2.18 -1.54 -0.34; Ta -2.32 1.42 -0.30; Ta 1.47 -0.33 2.34; Ta -0.17 2.03 1.90; Ta 2.55 -1.40 -0.75; Ta 0.25 -3.32 -0.18; Ta 0.75 3.24 -0.27"}, "host_atoms_displaced_over_1_Å_at_the_start": {"Ni": 4, "Ta": 2}, "rise_in_the_cell's_pressure_on_insertion_GPa": 2.97, "estimated_change_at_a_relaxed_volume_eV": {"solution_energy": -0.17, "barrier": -0.03}, "at_the_top": {"neighbours": {"Ni": {"count": 6, "shortest_Å": 2.41, "mean_Å": 2.64}, "Ta": {"count": 6, "shortest_Å": 2.53, "mean_Å": 2.89}}, "charge_e": -0.04, "volume_Å³": 16.8, "moment_μB": 0.0, "atoms_near": "Ni -1.41 -0.81 1.78; Ni 1.19 2.17 -0.30; Ta 1.86 -0.30 -1.69; Ni -0.86 1.78 -1.68; Ta 0.59 0.87 2.40; Ta -2.56 -0.27 -0.74; Ni 0.87 -1.93 1.73; Ni -0.80 -0.62 -2.56; Ta -1.12 -2.55 -0.58; Ni 1.27 -2.50 -0.61; Ta 2.98 0.81 1.22; Ta -1.09 2.87 1.41; Ni 3.12 -1.39 0.26; Ni -2.99 0.99 1.38"}, "moving_most_across_the_top": "the guest", "at_the_end": {"neighbours": {"Ni": {"count": 6, "shortest_Å": 2.38, "mean_Å": 2.61}, "Ta": {"count": 6, "shortest_Å": 2.5, "mean_Å": 2.8}}, "charge_e": -0.32, "volume_Å³": 16.2, "moment_μB": 0.0}, "jump_Å": 2.49, "neighbours_left_behind": 5, "other_atoms_that_moved_over_1_Å": ["Ta 2.2", "Ni 1.5", "Ni 1.1"], "band": [[0.0, 0.0], [0.0, -0.03], [0.3, 0.24], [0.9, 1.51], [1.5, 2.2], [1.8, 2.04], [1.8, 1.98], [1.9, 2.03], [2.1, 2.07], [2.3, 1.96], [2.5, 1.77]], "band's_warnings": ["neb_end_point"], "other_bands'_tops_eV": ["2.20", "2.20", "2.20", "2.20", "2.76 (unfinished)"], "moved_with_spin": false, "rise_in_the_cell's_pressure_from_start_to_top_GPa": 0.25}}, {"cell": 3, "took_the_site_of_a_host_atom": "Ni", "solution_energy_eV": {"r²SCAN": 1.34, "PBEsol": 1.32, "RPBE": 1.22}, "barrier_eV": {"r²SCAN": 1.21, "PBEsol": 1.08, "RPBE": 1.08}, "top_over_the_element_eV": {"r²SCAN": 2.55, "PBEsol": 2.4, "RPBE": 2.3}, "end_over_start_eV": {"r²SCAN": 0.62, "PBEsol": 0.77, "RPBE": 0.54}, "log10_of_the_hop's_rate_per_s": {"100 °C": {"r²SCAN": -3.4, "PBEsol": -1.6, "RPBE": -1.7, "spread": 1.8}, "400 °C": {"r²SCAN": 4.1, "PBEsol": 5.1, "RPBE": 5.1, "spread": 1.0}}, "in_r²SCAN": {"start's_distance_from_the_void_Å": 1.9, "at_the_start": {"neighbours": {"Ni": {"count": 5, "shortest_Å": 2.56, "mean_Å": 2.78}, "Ta": {"count": 8, "shortest_Å": 2.68, "mean_Å": 2.9}}, "charge_e": -0.4, "volume_Å³": 18.5, "moment_μB": 0.0, "atoms_near": "Ni 1.51 -1.59 -1.32; Ta -0.75 -0.49 -2.52; Ta -1.60 0.63 2.08; Ta 1.27 1.25 2.03; Ni -1.43 -1.86 1.38; Ni -0.76 -2.46 -0.92; Ta 1.13 2.39 -0.89; Ta 1.13 -2.46 0.90; Ni -0.88 2.64 0.87; Ni 1.86 0.51 -2.23; Ta 3.09 -0.10 0.29; Ta -2.03 2.07 -1.26; Ta -3.13 -0.57 -0.28; Ni 0.25 -1.31 3.05"}, "host_atoms_displaced_over_1_Å_at_the_start": {"Ni": 12, "Ta": 7}, "rise_in_the_cell's_pressure_on_insertion_GPa": 2.74, "estimated_change_at_a_relaxed_volume_eV": {"solution_energy": -0.15, "barrier": -0.02}, "at_the_top": {"neighbours": {"Ni": {"count": 5, "shortest_Å": 2.44, "mean_Å": 2.69}, "Ta": {"count": 8, "shortest_Å": 2.65, "mean_Å": 3.0}}, "charge_e": -0.41, "volume_Å³": 18.8, "moment_μB": 0.0, "atoms_near": "Ni 1.36 -1.38 -1.49; Ni -1.83 -1.54 0.96; Ta 0.86 1.89 1.65; Ni -0.15 -0.78 2.54; Ta -1.90 1.26 1.42; Ni -1.01 -2.13 -1.27; Ta -1.00 -0.06 -2.61; Ta 2.86 0.45 -0.19; Ta 0.57 2.60 -1.19; Ta 0.79 -2.71 0.75; Ni 1.47 0.85 -2.61; Ta 2.29 -0.59 2.50"}, "moving_most_across_the_top": "Ta, 6.7 Å from the guest", "at_the_end": {"neighbours": {"Ni": {"count": 7, "shortest_Å": 2.3, "mean_Å": 2.65}, "Ta": {"count": 7, "shortest_Å": 2.81, "mean_Å": 2.98}}, "charge_e": 0.01, "volume_Å³": 16.5, "moment_μB": 0.0}, "jump_Å": 2.1, "neighbours_left_behind": 5, "other_atoms_that_moved_over_1_Å": ["Ta 1.8", "Ta 1.5", "Ta 1.5", "Ni 1.4", "Ni 1.3"], "band": [[0.0, 0.0], [0.2, 0.45], [0.5, 1.17], [0.8, 1.31], [1.0, 1.17], [1.3, 0.97], [1.4, 1.06], [1.5, 1.15], [1.5, 1.06], [1.8, 1.09], [2.1, 0.85]], "moved_with_spin": false, "rise_in_the_cell's_pressure_from_start_to_top_GPa": 0.14}}], "run_times": ["a search for paths on the learned potential PET-MAD-S 1.6 (101 atoms): 5,130 s on 16 vCPUs (AMD EPYC).", "r²SCAN relaxations and elastic bands in our DFT code, for a guest in a void, 11 runs (101 atoms): 1,721 to 5,962 s each on 16 vCPUs (AMD EPYC 9755, Intel Xeon, Intel Xeon 6975P-C, Intel Xeon Platinum 8488C).", "searches for saddles and their ends with a learned potential, and not DFT, 6 runs (101 atoms): 77 to 183 s each on one shared H100.", "searches for lower electronic states, and single points in r²SCAN, PBEsol and RPBE, in our DFT code, 5 runs (101 atoms): 6,725 to 14,069 s each on 16 vCPUs (AMD EPYC, Intel Xeon).", "r²SCAN relaxations and elastic bands in our DFT code, for a guest in a void (101 atoms): 50 s on one H100.", "searches for lower electronic states, and single points in r²SCAN, PBEsol and RPBE, in our DFT code, 2 runs (100 to 101 atoms): 60 to 163 s each on one H100.", "r²SCAN relaxation of an element's crystal in our DFT code (1 atoms): 9 s on 8 vCPUs (AMD EPYC).", "PBEsol relaxation of an element's crystal in our DFT code (1 atoms): 7 s on 8 vCPUs (AMD EPYC).", "RPBE relaxation of an element's crystal in our DFT code (1 atoms): 8 s on 8 vCPUs (AMD EPYC).", "searches for lower electronic states, and single points in r²SCAN, PBEsol and RPBE, in our DFT code, 2 runs (100 atoms): 58 to 72 s each on one H200."]}